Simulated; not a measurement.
{"formula": "Y12Co5Ag", "space_group": "Immm", "property": "magnetic ground state among collinear orders", "method": {"name": "r²SCAN", "program": "dft", "known_error": "On metals of V to Ni other than oxides and halides in our tests, it told rightly whether a magnet has a net moment or is an antiferromagnet in 82 of 96, made strong magnets' net moments 14% too large on average, and gave moments to 13 of 22 that have no magnetic order. Its competing phases and elements may have used any of our builds. Put on one zero, their energies agreed within 0.13 meV per atom in nine of ten, but about one magnetic run in fifty ended in another state."}, "notes": ["The moments are spins alone, and a site's is that within a sphere whose radius is about 0.4 of its atom's shortest bond.", "A label such as Y1 counts that element's sites, in the structure's order.", "r²SCAN puts the magnetic metals Cr, Fe and Co too low in energy beside many of their compounds, so one that has been made can seem unstable, most of all where that element is among its competing phases.", "Plain r²SCAN's moments in the antiferromagnetic metals that we tested were about right where the measured ones are large, but 1 to 2 μB too high where those are about 2 μB or less. Plain r²SCAN also gives moments, small or large, to many metals that have no magnetic order."], "caution": "Some of these results are doubtful; see the notes after them.", "structure": {"cell": {"a": 9.435, "b": 9.54, "c": 9.844}, "sites": [["Y", "8l", 0, 0.1964, 0.2171], ["Y", "8m", 0.2999, 0, 0.3189], ["Y", "8n", 0.2857, 0.1809, 0], ["Co", "2a", 0, 0, 0], ["Co", "4g", 0, 0.3805, 0], ["Co", "4j", 0.5, 0, 0.1096], ["Ag", "2c", 0.5, 0.5, 0]], "relaxed_in": "r²SCAN", "starting_structure": "a guess, made by putting other elements into another crystal's structure, and relaxing or resizing it with learned potentials"}, "values": {"magnetic_order": "antiferromagnetic", "kind_of_order_is_decided_in_this_method": true, "net_moment_μB_per_formula_unit": 0.0, "site_moments_μB": {"Y1": [0.18, -0.18], "Y2": [0.06, -0.06], "Y3": [0.04, -0.04], "Co1": [1.51, -1.51], "Co2": [1.07, -1.07], "Co3": [1.16, -1.16], "Ag": [0.06, -0.06]}, "list_of_orders": [{"order": "the ground state's order (spins opposed in none of the Co1–Co2 pairs at 3.62 Å, none of the Co2–Co3 pairs at 3.99 Å and all of the Co1–Co3 pairs at 4.87 Å)", "energy_meV_per_magnetic_atom": -19.2}, {"order": "spins opposed in none of the Co1–Co2 pairs at 3.62 Å, all of the Co2–Co3 pairs at 3.99 Å and all of the Co1–Co3 pairs at 4.87 Å", "energy_meV_per_magnetic_atom": -5.5}, {"order": "parallel spins", "energy_meV_per_magnetic_atom": 0}]}, "ground_state": {"method": "r²SCAN", "program": "dft", "energy_above_hull_meV_per_atom": 11}, "notes_on_the_results": {"notes": ["By their coarse meshes of k-points, the list's energies can be several meV off.", "Spins are parallel out to 4.01 Å, and opposed in all of the Co1–Co3 pairs at 4.84 Å and in none of the Co1–Co2 pairs at 5.91 Å. The spins form alternating (100) layers, 4.7 Å apart.", "This is the lowest state found from 23 collinear starts. The list's distances and energies, per Co, are from rougher runs with fewer k-points, on the structure relaxed from parallel spins. With the two compared states relaxed and with the full k-points, this state lies 24 meV per Co below parallel spins. The list leaves out further states, from +1.9 up."]}}